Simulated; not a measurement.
{"formula": "C4H14Cl2N2O", "space_group": "C2/c", "property": "band gap", "method": {"name": "HSE06, without phonons or spin–orbit coupling, but for the values that name the coupling", "program": "dft", "known_error": "In our tests on crystals of molecules or rare-gas atoms, HSE06's gap was 2 to 4.6 eV narrower than our G₀W₀'s and 3.8 narrower than one measured band gap, though 0.3 above one edge of absorption."}, "notes": ["Coordinates of k are in the reciprocal axes of the conventional cell."], "values": {"band_gap_eV": 6.79, "gap_type": "indirect, but nearly direct", "valence_top_at": "zone-boundary point k = (0.5, 0.5, 0)", "conduction_bottom_at": "Γ", "least_direct_gap_eV": 6.82, "least_direct_gap_at": "Γ", "band_gap_with_spin_orbit_eV": 6.78}, "structure": {"cell": {"a": 10.274, "b": 6.029, "c": 13.251, "beta": 104.65}, "sites": [["C", "8f", 0.0192, 0.2268, 0.4748], ["C", "8f", 0.1195, 0.1089, 0.5611], ["H", "8f", 0.0191, -0.0023, 0.3575], ["H", "8f", 0.059, 0.3078, 0.9961], ["H", "8f", 0.0762, 0.4624, 0.7664], ["H", "8f", 0.0686, 0.3482, 0.4364], ["H", "8f", 0.1217, 0.1533, 0.1618], ["H", "8f", 0.1659, 0.2247, 0.6229], ["H", "8f", 0.1971, 0.0265, 0.5316], ["O", "4e", 0, 0.4363, 0.25], ["N", "8f", 0.0507, 0.0676, 0.1066], ["Cl", "8f", 0.1953, 0.1358, 0.8316]], "relaxed_in": "r²SCAN+rVV10", "starting_structure": "a measured one from the Crystallography Open Database"}, "ground_state": {"method": "r²SCAN+rVV10", "program": "dft", "energy_above_hull_meV_per_atom": 106, "band_gap_eV": 5.87, "magnetic_order": "none"}, "notes_on_the_results": {"notes": ["The gap with spin–orbit coupling is HSE06's, less the 0.01 eV that the coupling takes from the gap in r²SCAN on this structure."]}, "run_times": {"this_property": ["HSE06 single point with band energies (46 atoms, 15 k-points, bands at 5 k-points): 19 s on 16 vCPUs (AMD EPYC).", "r²SCAN single point (46 atoms, 24 k-points): 12 s on 4 vCPUs (AMD EPYC).", "r²SCAN single point (46 atoms, 96 k-points): 8 s on 16 vCPUs (AMD EPYC).", "r²SCAN single point with band energies, 2 runs (46 atoms, 24 k-points): 8 s (bands at 30 k-points) and 11 s (bands at 64 k-points) on 16 vCPUs (AMD EPYC).", "r²SCAN+SOC single point with band energies (46 atoms, 24 k-points, with a search for the band edges over many further k-points): 20 s on 16 vCPUs (AMD EPYC).", "Together these used 18 vCPU-minutes.", "Of these, the runs added for a study of the band edges with spin–orbit coupling (methods run: r²SCAN, r²SCAN+SOC) used 13 vCPU-minutes.", "A calculation may also rest on runs that weren't added for it."]}}